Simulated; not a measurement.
{"formula": "PbSnS3", "space_group": "Pnma", "property": "surface energy and band edges", "of": {"face": "(1 0 0)", "termination": "Pb, with S at 0.21 Å beneath it as cut"}, "method": {"name": "r²SCAN+rVV10 on a slab, with HSE06 for the band edges that are marked so", "program": "dft", "known_error": "In our tests on ten faces, ionisation energies were on average 0.4 eV off in HSE06 and 0.8 in r²SCAN, and up to 1.1 and 1.7 too low (MgO), and seven faces' affinities 0.3 and 0.4 eV off on average, and up to 0.9 and 1.2; the surface energy is untested."}, "notes": ["The cut isn't flat, but goes round some atoms.", "The cut breaks 7.5 Sn–S (2.62 Å) bonds per nm², besides 7.5 Pb–S (3.30 Å) contacts, for the two new faces together.", "The slab is bare and stoichiometric. A learned potential (PET-OMat) chose its cut and starting positions, from which r²SCAN+rVV10 relaxed it, with its middle held. A reconstruction may have been missed."], "caution": "The crystal's structure or ground state is in some doubt; see the notes after the results.", "structure": {"cell": {"a": 8.783, "b": 3.811, "c": 14.06}, "sites": [["Pb", "4c", -0.0054, 0.25, 0.1729], ["Sn", "4c", 0.1683, 0.25, 0.552], ["S", "4c", 0.0181, 0.25, 0.3947], ["S", "4c", 0.1598, 0.25, 0.9928], ["S", "4c", 0.2852, 0.25, 0.7132]], "relaxed_in": "r²SCAN+rVV10", "starting_structure": "a calculated one from the Materials Project", "slab": {"atoms": 60, "thickness_A": 26.3, "surface_cell": {"a": 3.81, "b": 14.06, "gamma": 90.0}}}, "values": {"surface_energy_J_per_m2": 0.58, "ionisation_energy_eV": 5.71, "electron_affinity_eV": 4.51, "ionisation_energy_hse06_eV": 5.92, "electron_affinity_hse06_eV": 4.32, "gap_at_face_eV": 1.2, "tensile_surface_stress_averaged_over_directions_N_per_m": 0.4, "outer_atoms_move_out_from_slab_middle_A": {"Pb": -0.24}}, "ground_state": {"method": "r²SCAN+rVV10", "program": "dft", "energy_above_hull_meV_per_atom": 0, "magnetic_order": "none"}, "notes_on_the_results": {"notes": ["The values leave out spin–orbit coupling, which takes the crystal's gap from 1.20 to 1.16 eV, and can move both band edges.", "Another cut of this face gives 0.51 J/m².", "The remaining notes are on the crystal's structure and ground state.", "Learned potentials relaxed some other structures of this formula and put them higher, and DFT didn't calculate them, so one may still be lower.", "Spin–orbit coupling narrows the gap in r²SCAN+rVV10 little, if at all. In our tests on such compounds of Pb, Bi or Po, that gap was typically 20 to 30% narrower than HSE06's, which may itself be too wide."]}, "run_times": {"this_property": ["The learned potential PET-OMat, first guess at the structure, which DFT may not use (20 atoms): 10 s on 4 vCPUs (AMD EPYC).", "The learned potential PET-OMat, screening and relaxations of candidate slabs, 3 runs (at most 128 atoms): from 53 s (1 face) to 5.5 min (14 faces) on 16 vCPUs, summing to 7.4 min.", "r²SCAN+rVV10 relaxation in a fixed cell, 8 runs (cell with vacuum): from 20 s (20 atoms, 10 k-points, 6 steps) to 2.3 min (60 atoms, 12 k-points, 6 steps) on 16 vCPUs, summing to 6.3 min.", "r²SCAN+rVV10 single point, 5 runs: from 12 s (20 atoms, 36 k-points) to 47 s (40 atoms, 4 k-points, cell with vacuum) on 4 vCPUs (Intel Xeon), summing to 2.0 min.", "r²SCAN+rVV10 single point, 10 runs: from 9 s (40 atoms, 4 k-points, cell with vacuum) to 70 s (60 atoms, 12 k-points, cell with vacuum) on 16 vCPUs, summing to 5.8 min.", "r²SCAN+rVV10 single point with band energies, 4 runs (cell with vacuum): from 50 s (60 atoms, 12 k-points, bands at 21 k-points) to 4.7 min (60 atoms, 16 k-points, bands at 21 k-points) on 16 vCPUs (Intel Xeon), summing to 9.1 min.", "r²SCAN+rVV10 single point with band energies, 2 runs (20 atoms, bands at 1 k-point): 11 s (32 k-points) and 12 s (24 k-points) on 4 vCPUs (Intel Xeon).", "HSE06 single point with band energies (20 atoms, 32 k-points, bands at 5 k-points): 30 s on 32 vCPUs (Intel Xeon).", "HSE06 single point, 4 runs (cell with vacuum): from 35 s (20 atoms, 8 k-points) to 2.1 min (40 atoms, 4 k-points) on 16 vCPUs (Intel Xeon), summing to 5.6 min.", "Together these used 9.6 vCPU-hours.", "These runs were for 4 cuts of its faces together."]}}